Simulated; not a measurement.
{"formula": "MnFe3", "space_group": "Fm-3m", "property": "magnetocrystalline anisotropy and orbital moments", "method": {"name": "r²SCAN with spin–orbit coupling, by second variation with a local stand-in for r²SCAN's exchange–correlation kernel in the spins' response", "program": "dft", "known_error": "We haven't tested its orbital moments against measurements."}, "notes": ["These values belong to the calculated collinear order, which may well not be the real one, and another order would have others.", "Orbital moments are means over a site's atoms, within atomic spheres, in second variation, and positive where parallel to the atom's spin.", "The finest k-mesh has 729 points, with 41 empty bands and a smearing of 0.1 eV.", "An element's sites are numbered as they come in the structure.", "The remaining notes are on the crystal's structure and ground state.", "r²SCAN puts the magnetic metals Cr, Fe and Co too low in energy beside many of their compounds, so one that has been made can seem unstable, most of all where that element is among its competing phases.", "r²SCAN can give a metal moments that are too large, or that the real one lacks, and can choose the wrong order."], "caution": "The crystal's structure or ground state is in some doubt; see the notes after the results.", "structure": {"cell": {"a": 5.853}, "sites": [["Mn", "4a", 0, 0, 0], ["Fe", "4b", 0.5, 0.5, 0.5], ["Fe", "8c", 0.25, 0.25, 0.25]], "relaxed_in": "r²SCAN", "starting_structure": "a calculated one from the Alexandria database"}, "values": {"anisotropy_constant_MJ_per_m3": null, "spin_magnetisation_T": 2.71, "orbital_moments_μB": {"spins along a": {"Mn": -0.007, "Fe1": 0.036, "Fe2": 0.041}}}, "ground_state": {"method": "r²SCAN", "program": "dft", "energy_above_hull_meV_per_atom": 119, "magnetic_order": "ferromagnetic", "kind_of_order_is_decided_in_this_method": false}, "notes_on_the_results": {"notes": ["Spin–orbit coupling is added to the collinear state by second variation. In r²SCAN the spin moments within atomic spheres are Mn 3.45, Fe1 2.80, Fe2 2.94 μB.", "The crystal and its order are cubic, so to second order in the coupling no direction is favoured. The fourth-order constant that is left isn't calculated. In a metal it is usually some hundredths of a MJ/m³, but can be much more where an atom has a large orbital moment.", "The remaining notes are on the crystal's structure and ground state.", "The crystal's relaxation moved far from the starting structure.", "The crystal's relaxation began in space group I4/mmm with 4 atoms in the primitive cell, and ended within 0.03 Å of the higher symmetry of space group Fm-3m.", "The magnetic order is undecided, since the lowest states are too close to rank with confidence."]}, "run_times": {"this_property": ["r²SCAN single point with force-theorem magnetic anisotropy (4 atoms, 9×9×9 k-mesh, spin-polarised): 30 s on 4 vCPUs (Intel Xeon)."]}}